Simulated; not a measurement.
{"material": "amorphous Si₇₀N₃₀ at 2.607 g/cm³", "nominal_atomic_percent": {"N": 30.0, "Si": 70.0}, "how_its_cells_were_made": "Learned potentials (NEPs) cooled 6 melts of about 100 atoms (starting temperature 3100 to 3200 K) at 5.4 to 22 K/ps, at the stated density. Of several coolings of each, the amorphous one of lowest energy was annealed by the learned potential PET-MAD. The amorphous ones were 6 from NEP89. VASP, in r²SCAN+rVV10 without spin, then relaxed each glass's atoms at 0 K. Springs hindered gas molecules from forming while it was hot. The density is an input. So fast a quench leaves far more dangling bonds than a real film has, and the composition may really crystallise or unmix.", "cell": "Number 2 of 6. One cell's values scatter about the glass's.", "atoms_in_the_cell": {"N": 30, "Si": 70}, "structure": {"method": "A learned potential's quench, last relaxed in r²SCAN+rVV10 by our DFT code.", "cubic_cell_side_angstrom": 11.497, "positions_angstrom": {"N": [[6.59, 4.97, 3.03], [5.05, 4.4, 7.01], [4.92, 1.76, 6.41], [10.86, 2.39, 6.09], [5.35, 6.34, 5.02], [2.09, 1.97, 5.01], [8.53, 0.82, 3.04], [1.58, 1.8, 7.82], [3.86, 2.63, 8.99], [9.4, 9.29, 7.02], [7.53, 7.56, 6.08], [8.28, 7.33, 8.79], [9.66, 0.02, 5.25], [10.94, 10.46, 3.12], [4.57, 3.54, 4.33], [11.05, 1.84, 3.55], [6.57, 2.3, 2.67], [6.29, 2.67, 8.91], [1.62, 0.54, 2.39], [8.73, 3.4, 4.17], [4.41, 3.85, 1.5], [1.75, 3.38, 2.7], [8.93, 6.22, 4.11], [9.01, 8.99, 4.31], [9.54, 11.13, 9.2], [10.07, 6.43, 6.59], [11.41, 7.64, 4.38], [11.46, 11.27, 7.34], [6.82, 7.81, 3.26], [11.19, 4.7, 4.27]], "Si": [[10.24, 0.85, 6.62], [5.16, 9.52, 6.88], [0.59, 6.73, 9.18], [10.42, 8.79, 3.39], [8.86, 7.62, 7.19], [7.52, 8.57, 9.84], [2.37, 5.77, 5.36], [5.56, 5.68, 8.11], [1.39, 0.17, 8.27], [4.35, 11.49, 4.0], [5.5, 3.62, 2.85], [7.69, 5.7, 9.21], [5.6, 7.48, 11.12], [9.32, 9.28, 11.29], [2.06, 5.89, 10.73], [2.55, 0.91, 0.93], [1.04, 0.21, 10.69], [1.48, 4.64, 7.15], [10.88, 5.39, 7.75], [8.02, 7.62, 4.43], [5.74, 6.47, 3.32], [10.4, 3.13, 4.54], [2.22, 3.06, 8.83], [3.9, 2.02, 4.99], [8.76, 10.09, 5.59], [5.04, 2.85, 7.73], [10.41, 3.87, 11.21], [2.67, 9.74, 4.38], [7.57, 1.25, 1.65], [5.33, 4.1, 11.49], [6.34, 10.56, 5.12], [8.88, 2.03, 11.37], [0.95, 8.48, 1.36], [10.14, 7.75, 1.33], [9.3, 5.44, 1.11], [11.25, 8.71, 9.86], [4.4, 11.19, 1.66], [5.85, 7.3, 6.42], [6.59, 10.77, 0.94], [1.28, 4.91, 3.42], [10.06, 0.02, 10.8], [3.08, 9.87, 8.03], [10.46, 6.21, 4.88], [1.33, 3.71, 10.93], [1.1, 2.55, 6.35], [1.39, 7.95, 5.32], [5.35, 11.22, 10.4], [1.13, 10.41, 2.79], [9.44, 4.18, 9.05], [8.34, 4.85, 3.23], [1.4, 8.29, 7.65], [2.77, 3.21, 1.28], [10.46, 10.09, 8.15], [7.18, 5.61, 0.01], [4.34, 5.78, 10.1], [3.93, 9.1, 2.54], [10.08, 0.38, 3.62], [1.98, 6.43, 1.55], [4.5, 4.9, 5.45], [1.67, 9.5, 10.93], [5.12, 2.19, 10.14], [8.38, 0.47, 8.08], [1.27, 1.87, 3.43], [6.19, 9.4, 2.96], [4.25, 7.05, 1.64], [6.61, 1.22, 6.03], [7.97, 2.38, 9.18], [3.89, 9.33, 10.19], [6.64, 10.37, 8.58], [7.65, 2.01, 4.03]]}}, "density": {"method": "It's an input.", "g_per_cm3": 2.61}, "pressure": {"method": "The static pressure at that density, in r²SCAN+rVV10 by our DFT code.", "known_error": "It was within 1.5 GPa of VASP's in 19 films. It depends on the quench, and isn't a prediction of a deposited film's stress.", "gpa": 0.3}, "thermal_conductivity": {"method": "Calculated by the harmonic theory of Allen and Feldman, in r²SCAN+rVV10 without spin, by our plane-wave PAW DFT code. That relaxed the cell's atoms again at its volume, to 0.003 eV/Å, and found its force constants by perturbation theory, at 500 eV and the k-point (¼, ¼, ¼). They were interpolated to 4×4×4 wavevectors, with the long-ranged forces of the Born charges. A mode's diffusivity sums its couplings to the others by the heat flux, and we gave that sum's delta function a Gaussian's standard deviation of 1.3 meV, which is four spacings of the lower half of the modes. The modes have Bose–Einstein statistics, and the structure is frozen at every temperature. Anharmonicity, the long free paths of sound waves, any electrons' heat and a film's interfaces are left out.", "known_error": "It failed its check, and can read far too low. For 17 films of silicon nitride, silicon and carbon at room temperature, it gave a median 0.7 of the measured value, and 0.4 to 1.0 for eight in ten. It told them apart no better than one constant does. Hydrogenated silicon came out at a third of the measured value, and a bulk diamond-like carbon at under a tenth. Three carbon films read 0.8 to 1.5 at room temperature, and 0.4 to 0.9 at 100 K.", "cautions": ["Some of these results are doubtful; see the notes after them."], "at_300_k_w_per_m_k": 0.879, "along_x_y_and_z_at_300_k_w_per_m_k": [0.914, 0.968, 0.757], "by_temperature_w_per_m_k": {"100 K": 0.443, "150 K": 0.633, "200 K": 0.753, "250 K": 0.829, "300 K": 0.879, "400 K": 0.939, "500 K": 0.971, "600 K": 0.99}, "notes_on_the_results": {"cautions": ["In this cell, halving or doubling the Gaussian changes the value at 100 K by 17%."]}}, "dielectric_response": {"method": "Perturbation theory in r²SCAN+rVV10 by our DFT code, on a shifted 2×2×2 mesh, with the ions' part from the harmonic modes at Γ. One soft mode can dominate that part in a cell.", "known_error": "These weren't checked against measurements, and defect levels in a quenched cell's gap can inflate them. In 16 cells the electronic constant was a median 7% above that of a method in VASP, and the static one 11%. In this cell, the program warned that the k-points may be too few for this response.", "electronic_dielectric_constant": 13.1, "static_dielectric_constant": 16.9, "mean_born_charges_e": {"N": -3.28, "Si": 1.41}}, "run_times": ["r²SCAN+rVV10 relaxation, perturbation theory with a field and Allen–Feldman sums in our DFT code (100 atoms): 738 s on 16 vCPUs (AMD EPYC)."]}